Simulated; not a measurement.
{"formula": "K4P2S6", "space_group": "P2_1/c", "property": "orbital make-up of the electronic states", "method": {"name": "r²SCAN+rVV10, with Löwdin's projections of the states", "program": "our DFT code", "known_error": "In our tests on 61 crystals, our DFT code and VASP agreed within 0.05 eV on a centre and 1 point on a share nine times in ten, but another choice of orbitals often changes a share by 10 to 60% of itself, and typically moves a centre by 0.1 eV, or by 0.3 for an early metal's d and 0.7 for a metal's p."}, "notes": ["Our DFT code projects the states on free atoms' orbitals, made orthogonal by Löwdin's method, and our own script averages over energy, so counts and shares are approximate.", "A shell's centre is the mean energy of the middle 80% of its filled states, over all its element's atoms, and its marks are the means around their 10% and 90% points. Its count includes its share of the bonds, so a formally empty shell has one too.", "Energies are from the valence-band top, and states are counted down to −17 eV. A shell may have gaps between its marks, so its centre is a mean and needn't be a level. Weight in a distant band can pull a mark far out, and the centre too.", "The shares of the highest filled and the lowest empty state are means over any states that are degenerate with them. Those within 0.3 eV can differ, since a flatter band nearby can outweigh that state.", "The remaining notes are on the crystal's structure and ground state.", "The gap in r²SCAN+rVV10 is typically 20 to 30% too narrow, by our tests."], "caution": "Some of these results are doubtful; see the notes after them.", "values": {"filled_shells": {"K 3p": {"electrons_per_atom": 6.0, "centre_eV": -12.81, "lower_mark_eV": -13.1, "upper_mark_eV": -12.4}, "P 3p": {"electrons_per_atom": 2.9, "centre_eV": null, "lower_mark_eV": null, "upper_mark_eV": -2.9}, "S 3p": {"electrons_per_atom": 4.8, "centre_eV": -1.73, "lower_mark_eV": -5.1, "upper_mark_eV": -0.3}}, "shares_within_0.3_eV_of_the_valence_band_top_percent": {"S 3p": 97, "P 3p": 1, "the rest": 2}, "shares_within_0.3_eV_of_the_conduction_band_bottom_percent": {"S 3p": 37, "P 3p": 10, "the rest": 53}, "shares_of_the_highest_filled_state_percent": {"S 3p": 97, "P 3p": 1, "the rest": 2}, "shares_of_the_lowest_empty_state_percent": {"S 3p": 33, "P 3p": 11, "the rest": 57}}, "structure": {"cell": {"a": 13.067, "b": 11.826, "c": 8.361, "beta": 91.32}, "sites": [["K", "4e", 0.0651, 0.1935, 0.3627], ["K", "4e", 0.2078, 0.6175, 0.7733], ["K", "4e", 0.3253, 0.57, 0.339], ["K", "4e", 0.4055, 0.236, 0.2266], ["P", "4e", 0.0709, 0.5032, 0.4245], ["P", "4e", 0.4279, 0.5329, 0.9377], ["S", "4e", 0.0319, 0.0515, 0.7038], ["S", "4e", 0.1094, 0.6699, 0.4295], ["S", "4e", 0.1781, 0.0962, 0.0362], ["S", "4e", 0.3126, 0.0719, 0.5015], ["S", "4e", 0.4079, 0.6928, 0.0204], ["S", "4e", 0.4536, 0.531, 0.6994]], "relaxed_in": "r²SCAN+rVV10", "starting_structure": "a calculated one from the Materials Project"}, "ground_state": {"method": "r²SCAN+rVV10", "program": "our DFT code", "energy_above_hull_meV_per_atom": 0, "magnetic_order": "none"}, "notes_on_the_results": {"notes": ["Part of P 3p lies far down, among the s bands, which pull its lower mark down to −12.5 eV, and can pull its centre too, which comes out at −6.76 eV, so neither is given as a value.", "The highest energy at which K 3p holds most of the states is −12.54 eV, and the next band begins 0.20 eV above that.", "The rest of the states lies in shells that aren't named, such as most elements' outer s, or in no orbital, as between the atoms. At the conduction-band bottom it is so large that the named shells are a poor description. Most metals' empty p shells aren't projected on, so their neighbours' counts and shares take in part of that weight.", "The remaining notes are on the crystal's structure and ground state.", "An estimate puts this formula's other structure higher. It rests on a stored DFT result in ABINIT's r²SCAN, shifted by a fit to the scale of our DFT code's r²SCAN+rVV10. Only the shift depends on a structure that a learned potential relaxed."]}, "run_times": {"this_property": ["Our DFT code, r²SCAN+rVV10 single point with density of states (48 atoms, 3×3×3 k-mesh, 175-point k-mesh for the density of states): 3.7 min on 16 vCPUs (AMD EPYC)."]}}